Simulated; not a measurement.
{"formula": "HfMnZn4", "space_group": "F-43m", "property": "relaxed structure and formation energy", "method": {"name": "r²SCAN", "program": "dft", "known_error": "On magnetic metals in our tests, it missed measured formation enthalpies by 0.08 eV per atom and volumes by 2% on average. Its competing phases and elements may have used any of our builds. Put on one zero, their energies agreed within 0.13 meV per atom in nine of ten, but about one magnetic run in fifty ended in another state."}, "notes": ["A learned potential took the relaxation's first steps, and DFT finished it. No distortion of lower symmetry was looked for, except any that an order of spins or orbitals brings, so the crystal may be unstable against one.", "The values with spin–orbit coupling rest on a further run, with no atom moved and the spins started along c. All the others leave it out.", "The hull is built from a list of measured and predicted phases of these elements, in the same method. Most of those were relaxed by a learned potential and then loosely by DFT, which in a few left the potential's cell as it was.", "In our tests the cohesive energies of 22 transition metals missed by 0.4 eV per atom on average, and a compound carries its elements' errors in proportion.", "The states at the Fermi level are averaged over about 0.1 eV.", "The formation energy is relative to hcp Hf, antiferromagnetic δ-Mn (lower in r²SCAN than its usual form) and hcp Zn.", "Our list of phases has no other structure of this formula, so none was compared.", "r²SCAN can give a metal moments that are too large, or that the real one lacks, and can choose the wrong order."], "caution": "Some of these results are doubtful; see the notes after them.", "values": {"formation_energy_eV_per_atom": -0.146, "energy_above_hull_meV_per_atom": 53, "cohesive_energy_eV_per_atom": 2.73, "band_gap_eV": 0.0, "states_at_fermi_level_per_eV_per_atom": 0.41, "unenhanced_sommerfeld_coefficient_mJ_per_K2_per_mol_of_atoms": 0.97, "density_g_per_cm3": 9.18, "volume_Å3_per_atom": 14.93, "magnetic_order": "antiferromagnetic", "kind_of_order_is_decided_in_this_method": true, "net_moment_μB_per_formula_unit": 0.0, "formation_energy_with_spin_orbit_eV_per_atom": -0.146, "band_gap_with_spin_orbit_eV": 0.0, "states_at_fermi_level_with_spin_orbit_per_eV_per_atom": 0.41, "dimensions_of_bonding": 3, "is_polar": false, "nearest_neighbours_Å": {"Zn–Zn": 2.51, "Hf–Zn": 2.94, "Mn–Zn": 2.94}, "neighbours": {"Hf": "12 Zn at 2.94 Å and 4 Mn at 3.08 Å", "Mn": "12 Zn at 2.94 Å and 4 Hf at 3.08 Å", "Zn": "6 Zn at 2.51 Å, 3 Mn at 2.94 Å and 3 Hf at 2.94 Å [icosahedron]"}, "lowest_mixture_of_other_formulas": [{"formula": "Hf6Zn23", "space_group": "Fm-3m", "share_of_atoms": 0.439, "formation_energy_eV_per_atom": -0.219, "structure_is_from": "Alexandria"}, {"formula": "MnZn", "space_group": "Pm-3m", "share_of_atoms": 0.333, "formation_energy_eV_per_atom": -0.111, "structure_is_from": "the Materials Project"}, {"formula": "HfZn2", "space_group": "Fd-3m", "share_of_atoms": 0.227, "formation_energy_eV_per_atom": -0.288, "structure_is_from": "the Materials Project"}], "energy_above_that_mixture_meV_per_atom": 53}, "structure": {"cell": {"a": 7.102}, "sites": [["Hf", "4a", 0, 0, 0], ["Mn", "4c", 0.25, 0.25, 0.25], ["Zn", "16e", 0.6248, 0.6248, 0.6248]], "relaxed_in": "r²SCAN", "before_relaxation": {"source": "a calculated one from the Alexandria database", "space_group": "F-43m", "cell": {"a": 7.08}, "sites": [["Hf", "4a", 0, 0, 0], ["Mn", "4c", 0.25, 0.25, 0.25], ["Zn", "16e", 0.6244, 0.6244, 0.6244]]}}, "notes_on_the_results": {"notes": ["A non-collinear magnetic order, of which none was calculated, is likely to be lower.", "In its magnetic order, a distortion shifts atoms by up to 0.02 Å, which is averaged out in the structure that is given."]}, "run_times": {"relaxation_and_ground_state": ["The learned potential PET-OMat, first guess at the structure, which DFT may not use (6 atoms): 8 s on 4 vCPUs (AMD EPYC).", "r²SCAN single point, 2 runs (6 atoms, spin-polarised): 12 s (5×5×5 k-mesh) and 21 s (8×8×8 k-mesh, light settings) on 4 vCPUs (AMD EPYC).", "r²SCAN relaxation (6 atoms, 432 k-points, spin-polarised, 5 steps): 17 s on 4 vCPUs (AMD EPYC).", "r²SCAN relaxation, 2 runs (12 atoms, spin-polarised, 5 steps): 17 s (256 k-points) and 18 s (216 k-points) on 16 vCPUs (AMD EPYC).", "r²SCAN single point, 5 runs (spin-polarised): from 8 s (6 atoms, 8×8×8 k-mesh, light settings) to 25 s (12 atoms, 256 k-points, light settings) on 4 vCPUs (AMD EPYC), summing to 87 s.", "r²SCAN single point, 2 runs (spin-polarised): 14 s (12 atoms, 512 k-points) and 20 s (24 atoms, 128 k-points, light settings) on 16 vCPUs (AMD EPYC).", "r²SCAN single point with band energies (12 atoms, 512 k-points, bands at 150 k-points, spin-polarised): 34 s on 16 vCPUs (AMD EPYC).", "r²SCAN single point with density of states (12 atoms, 108 k-points, 864-point k-mesh for the density of states, spin-polarised): 18 s on 16 vCPUs (AMD EPYC).", "r²SCAN+SOC single point with density of states (12 atoms, 108 k-points, 864-point k-mesh for the density of states): 83 s on 16 vCPUs (AMD EPYC).", "Together these used 64 vCPU-minutes."]}}